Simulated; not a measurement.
{"formula": "Ho3ScO6", "space_group": "R-3", "property": "band gap under pressure", "method": {"name": "r²SCAN, from cells of slightly less and more volume with the shape and atoms relaxed, at 0 K", "program": "our DFT code", "known_error": "In our tests of r²SCAN on nine mostly stiff crystals without moments, the gap's dE/d ln V was on average 1.0 eV from the measured one and its dE/dP 7 meV per GPa, though a soft crystal's error per GPa can be many times that; none of those tests used our PAW files with 4f in the core."}, "notes": ["With 4f held in the core, the band edges are those of the other electrons, and the real crystal may have a 4f level between them.", "The remaining notes are on the crystal's structure and ground state.", "Ho is calculated as trivalent, with its 4f electrons held in the core, so their moment and levels are left out. Its PAW file is pslibrary's, regenerated with an added f projector that was set by agreement with VASP.", "The gap in r²SCAN is usually too narrow, but the 4f levels that are left out, above all Pr's and Tb's, can really lie inside a wide gap, and make the real one narrower still."], "structure": {"cell": {"a": 9.386, "c": 10.886}, "sites": [["Ho", "18f", 0.0412, 0.2669, 0.2057], ["Sc", "3a", 0, 0, 0], ["Sc", "3b", 0, 0, 0.5], ["O", "18f", 0.027, 0.2102, 0.4032], ["O", "18f", 0.0279, 0.1859, 0.8788]], "relaxed_in": "r²SCAN", "starting_structure": "a calculated one from the Materials Project"}, "values": {"gap_slope_with_pressure_meV_per_GPa": 31.8, "gap_slope_with_log_volume_eV": -5.21, "least_direct_gap_slope_with_log_volume_eV": -5.21, "hydrostatic_bulk_modulus_GPa": 164}, "ground_state": {"method": "r²SCAN", "program": "our DFT code", "energy_above_hull_meV_per_atom": 0, "band_gap_eV": 5.07, "magnetic_order_without_4f_moments": "none"}, "notes_on_the_results": {"notes": ["With 2% less and more volume (steps of 0.02 in ln V), and the shape and atoms relaxed, the pressure changes by +3.41 and −3.14 GPa, which is a bulk modulus of 164 GPa. Each 1% of volume changes a by 0.30% and c by 0.40%.", "The r²SCAN gap changes by +105 meV when squeezed and by −104 meV when stretched, so dE/d ln V is −5.21 eV and dE/dP is 31.8 meV per GPa.", "The gap stays direct, so the least direct gap has nearly the same slope."]}, "run_times": {"this_property": ["Our DFT code, r²SCAN relaxation in a fixed cell, 5 runs (20 atoms, 128 k-points): from 14 s (3 steps) to 19 s (4 steps) on 16 vCPUs (AMD EPYC), summing to 87 s.", "Our DFT code, r²SCAN single point with band energies, 3 runs (20 atoms, 54 k-points, bands at 39 k-points): 8 to 14 s each on 16 vCPUs (AMD EPYC), summing to 31 s.", "Together these used 31 vCPU-minutes."]}}